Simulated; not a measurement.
{"formula": "Ba3Dy2P4S16", "space_group": "Pbcn", "property": "formation and cohesive energy", "units": {"formation energy": "eV per atom"}, "notes": ["These energies are for 0 K, without zero-point motion, and without spin–orbit coupling unless their method names it.", "The starting structure is a measured one from the Crystallography Open Database, with 100 atoms in the primitive cell.", "Our PAW files hold the 4f electrons of Dy in the core, as those of a trivalent ion, so its 4f moments and levels are left out unless a method treats that shell by name.", "A method without structure_from relaxed the crystal itself. Its time sums all of its runs on this crystal, with any search of magnetic orders. A method with structure_from starts from that ground state, whose runs its time leaves out, and so does one with relaxed_again_from, which then relaxes the crystal by its own method. Runs on elements and free atoms, which many crystals share, are mostly left out too. Machines differ, so like runs' times can differ severalfold. K-points are counted before symmetry."], "calculated": {"the local density approximation": [{"method": "LDA", "program": "our DFT code", "notes": ["Its PAW files were made for PBE, and in tests two programs' LDA formation energies typically differed by 0.01 eV per atom, and by 0.02 in oxides."], "values": {"formation energy": -1.248}, "vCPU_hours": 7.5, "longest_run": "Our DFT code, LDA single point with band energies (100 atoms, 4 k-points, bands at 37 k-points): 16 min on 16 vCPUs (Intel Xeon)"}], "GGAs": [{"method": "BLYP", "program": "our DFT code", "values": {"formation energy": -1.195}, "vCPU_hours": 4.5, "longest_run": "Our DFT code, BLYP single point with band energies (100 atoms, 4 k-points, bands at 19 k-points): 5.7 min on 16 vCPUs (Intel Xeon)"}, {"method": "PBE", "program": "VASP 6.6.1", "values": {"formation energy": -1.19}}, {"method": "PBE", "program": "our DFT code", "values": {"formation energy": -1.193}, "vCPU_hours": 4.7, "longest_run": "Our DFT code, PBE single point with band energies (100 atoms, 4 k-points, bands at 20 k-points): 4.7 min on 16 vCPUs (Intel Xeon)"}, {"method": "PBEsol", "program": "our DFT code", "values": {"formation energy": -1.223}, "vCPU_hours": 11, "longest_run": "Our DFT code, PBEsol single point with band energies (100 atoms, 4 k-points, bands at 37 k-points): 26 min on 16 vCPUs (Intel Xeon)"}, {"method": "PBEsol", "program": "VASP 6.6.1", "values": {"formation energy": -1.22}}, {"method": "revPBE", "program": "our DFT code", "values": {"formation energy": -1.137}, "vCPU_hours": 7.6, "longest_run": "Our DFT code, revPBE relaxation (100 atoms, 4 k-points, 11 steps): 9.9 min on 16 vCPUs (Intel Xeon)"}, {"method": "RPBE", "program": "our DFT code", "values": {"formation energy": -1.134}, "vCPU_hours": 7.9, "longest_run": "Our DFT code, RPBE single point with band energies (100 atoms, 4 k-points, bands at 19 k-points): 8.7 min on 16 vCPUs (Intel Xeon)"}], "GGAs with dispersion forces": [{"method": "BEEF-vdW", "program": "VASP 6.6.1", "values": {"formation energy": -1.233}}, {"method": "optB86b-vdW", "program": "VASP 6.6.1", "values": {"formation energy": -1.258}}, {"method": "optB88-vdW", "program": "VASP 6.6.1", "values": {"formation energy": -1.277}}, {"method": "PBE+D3", "program": "our DFT code", "values": {"formation energy": -1.251}, "vCPU_hours": 6.3, "longest_run": "Our DFT code, PBE+D3 single point with band energies (100 atoms, 4 k-points, bands at 37 k-points): 14 min on 16 vCPUs (AMD EPYC)"}, {"method": "rev-vdW-DF2", "program": "VASP 6.6.1", "values": {"formation energy": -1.252}}, {"method": "revPBE+D3", "program": "our DFT code", "values": {"formation energy": -1.267}, "vCPU_hours": 3.6, "longest_run": "Our DFT code, revPBE+D3 relaxation (100 atoms, 4 k-points, 10 steps): 4.7 min on 16 vCPUs (AMD EPYC)"}, {"method": "rVV10", "program": "VASP 6.6.1", "values": {"formation energy": -1.236}}, {"method": "vdW-DF-cx", "program": "VASP 6.6.1", "values": {"formation energy": -1.253}}, {"method": "vdW-DF2", "program": "VASP 6.6.1", "values": {"formation energy": -1.269}}, {"method": "vdW-DF3-opt2", "program": "VASP 6.6.1", "values": {"formation energy": -1.254}}], "meta-GGAs": [{"method": "LAK", "program": "VASP 6.6.1", "values": {"formation energy": -1.388}, "notes_on_the_results": {"notes": ["Its formation energy is from bcc Ba (space group Im-3m), hcp Dy (space group P6_3/mmc, with weak ferromagnetic 5d moments in LAK), black P (space group Cmce; measured enthalpies usually start from red P or else from white P, which lies higher) and orthorhombic S₈ (space group Fddd)."]}}, {"method": "MS2", "program": "VASP 6.6.1", "values": {"formation energy": -1.309}}, {"method": "r²SCAN", "program": "our DFT code", "values": {}, "vCPU_hours": 1.7, "longest_run": "Our DFT code, r²SCAN single point with band energies (100 atoms, 4 k-points, bands at 36 k-points): 1.8 min on 16 vCPUs (AMD EPYC)", "notes_on_the_results": {"notes": ["Its formation energy is from bcc Ba (space group Im-3m), hcp Dy (space group P6_3/mmc; taken without spin, though weak 5d moments would lower it by about 20 meV per atom), black P (space group Cmce; measured enthalpies usually start from red P or else from white P, which lies higher) and orthorhombic S₈ (space group Fddd)."]}}, {"method": "r²SCAN", "program": "VASP 6.6.1", "values": {}, "notes_on_the_results": {"notes": ["Its formation energy is from bcc Ba (space group Im-3m), hcp Dy (space group P6_3/mmc; taken without spin, though weak 5d moments would lower it by about 20 meV per atom), black P (space group Cmce; measured enthalpies usually start from red P or else from white P, which lies higher) and orthorhombic S₈ (space group Fddd)."]}}, {"method": "r²SCAN+D3", "program": "our DFT code", "values": {"formation energy": -1.403}, "vCPU_hours": 2.7, "longest_run": "Our DFT code, r²SCAN+D3 single point (100 atoms, 18 k-points): 2.5 min on 16 vCPUs (Intel Xeon)", "notes_on_the_results": {"notes": ["Its formation energy is from bcc Ba (space group Im-3m), hcp Dy (space group P6_3/mmc, with weak ferromagnetic 5d moments in r²SCAN+D3), black P (space group Cmce; measured enthalpies usually start from red P or else from white P, which lies higher) and orthorhombic S₈ (space group Fddd)."]}}, {"method": "r²SCAN+D4", "program": "our DFT code", "values": {"formation energy": -1.398}, "vCPU_hours": 3.5, "longest_run": "Our DFT code, r²SCAN+D4 single point with band energies (100 atoms, 4 k-points, bands at 36 k-points): 6.0 min on 16 vCPUs (Intel Xeon)", "notes_on_the_results": {"notes": ["Its formation energy is from bcc Ba (space group Im-3m), hcp Dy (space group P6_3/mmc, with weak ferromagnetic 5d moments in r²SCAN+D4), black P (space group Cmce; measured enthalpies usually start from red P or else from white P, which lies higher) and orthorhombic S₈ (space group Fddd)."]}}, {"method": "r²SCAN+rVV10", "program": "our DFT code", "values": {}, "vCPU_hours": 2.3, "longest_run": "Our DFT code, r²SCAN+rVV10 single point with band energies (100 atoms, 4 k-points, bands at 36 k-points): 2.3 min on 16 vCPUs (AMD EPYC)", "notes_on_the_results": {"notes": ["Its formation energy is from bcc Ba (space group Im-3m), hcp Dy (space group P6_3/mmc; taken without spin, though weak 5d moments would lower it by about 20 meV per atom), black P (space group Cmce; measured enthalpies usually start from red P or else from white P, which lies higher) and orthorhombic S₈ (space group Fddd)."]}}, {"method": "SCAN", "program": "VASP 6.6.1", "values": {"formation energy": -1.387}, "notes_on_the_results": {"notes": ["Its formation energy is from bcc Ba (space group Im-3m), hcp Dy (space group P6_3/mmc, with weak ferromagnetic 5d moments in SCAN), black P (space group Cmce; measured enthalpies usually start from red P or else from white P, which lies higher) and orthorhombic S₈ (space group Fddd)."]}}], "hybrid functionals": [{"method": "B3LYP", "program": "our DFT code", "values": {"formation energy": -1.338}, "vCPU_hours": 172, "longest_run": "Our DFT code, B3LYP relaxation (100 atoms, 2 k-points, 11 steps): 3.9 h on 32 vCPUs (AMD EPYC)", "notes_on_the_results": {"notes": ["Its formation energy is from bcc Ba (space group Im-3m), hcp Dy (space group P6_3/mmc, with weak antiferromagnetic 5d moments in B3LYP), black P (space group Cmce; measured enthalpies usually start from red P or else from white P, which lies higher) and orthorhombic S₈ (space group Fddd)."]}}, {"method": "HSE06", "program": "our DFT code", "values": {"formation energy": -1.327}, "vCPU_hours": 180, "longest_run": "Our DFT code, HSE06 relaxation (100 atoms, 2 k-points, 6 steps): 4.5 h on 32 vCPUs (Intel Xeon)", "notes_on_the_results": {"notes": ["Its formation energy is from bcc Ba (space group Im-3m), hcp Dy (space group P6_3/mmc, with weak ferromagnetic 5d moments in HSE06), black P (space group Cmce; measured enthalpies usually start from red P or else from white P, which lies higher) and orthorhombic S₈ (space group Fddd)."]}}, {"method": "HSE06+D3", "program": "our DFT code", "values": {"formation energy": -1.4}, "vCPU_hours": 101, "longest_run": "Our DFT code, HSE06+D3 relaxation (100 atoms, 2 k-points, 6 steps): 2.3 h on 32 vCPUs (Intel Xeon)", "notes_on_the_results": {"notes": ["Its formation energy is from bcc Ba (space group Im-3m), hcp Dy (space group P6_3/mmc, with weak antiferromagnetic 5d moments in HSE06+D3), black P (space group Cmce; measured enthalpies usually start from red P or else from white P, which lies higher) and orthorhombic S₈ (space group Fddd)."]}}, {"method": "HSEsol", "program": "our DFT code", "values": {"formation energy": -1.356}, "vCPU_hours": 130, "longest_run": "Our DFT code, HSEsol relaxation (100 atoms, 2 k-points, 6 steps): 2.2 h on 32 vCPUs (AMD EPYC)", "notes_on_the_results": {"notes": ["Its formation energy is from bcc Ba (space group Im-3m), hcp Dy (space group P6_3/mmc, with weak antiferromagnetic 5d moments in HSEsol), black P (space group Cmce; measured enthalpies usually start from red P or else from white P, which lies higher) and orthorhombic S₈ (space group Fddd)."]}}, {"method": "PBE0", "program": "our DFT code", "values": {}, "vCPU_hours": 234, "longest_run": "Our DFT code, PBE0 relaxation (100 atoms, 2 k-points, 6 steps): 5.0 h on 32 vCPUs (Intel Xeon)", "notes_on_the_results": {"notes": ["Its formation energy is from bcc Ba (space group Im-3m), hcp Dy (space group P6_3/mmc, with weak antiferromagnetic 5d moments in PBE0), black P (space group Cmce; measured enthalpies usually start from red P or else from white P, which lies higher) and orthorhombic S₈ (space group Fddd)."]}}, {"method": "r²SCAN0", "program": "our DFT code", "values": {"formation energy": -1.457}, "vCPU_hours": 115, "longest_run": "Our DFT code, r²SCAN0 relaxation (100 atoms, 2 k-points, 5 steps): 2.5 h on 32 vCPUs (AMD EPYC)", "notes_on_the_results": {"notes": ["Its formation energy is from bcc Ba (space group Im-3m), hcp Dy (space group P6_3/mmc, with weak ferromagnetic 5d moments in r²SCAN0), black P (space group Cmce; measured enthalpies usually start from red P or else from white P, which lies higher) and orthorhombic S₈ (space group Fddd)."]}}, {"method": "r²SCANh", "program": "our DFT code", "values": {"formation energy": -1.415}, "vCPU_hours": 219, "longest_run": "Our DFT code, r²SCANh relaxation (100 atoms, 2 k-points, 5 steps): 4.2 h on 32 vCPUs (Intel Xeon)", "notes_on_the_results": {"notes": ["Its formation energy is from bcc Ba (space group Im-3m), hcp Dy (space group P6_3/mmc, with weak ferromagnetic 5d moments in r²SCANh), black P (space group Cmce; measured enthalpies usually start from red P or else from white P, which lies higher) and orthorhombic S₈ (space group Fddd)."]}}]}, "without_a_value": [{"methods": ["HSE06 in VASP"], "why": "Our set-up doesn't run it."}, {"methods": ["AM05 in VASP"], "why": "It ran, and gave no value of this that we count. Its report says: Elemental S couldn't be calculated in AM05, so there is no formation energy."}, {"methods": ["r²SCAN in ABINIT"], "why": "Our set-up doesn't run it."}, {"methods": ["revTPSS in VASP"], "why": "It gave no result. It was stopped before it finished."}, {"methods": ["r²SCAN-L in VASP"], "why": "Our set-up doesn't run it."}, {"methods": ["OFR2 in VASP"], "why": "Our set-up doesn't run it."}], "notes_on_the_results": {"notes_on_several_methods": [{"methods": ["LDA", "BLYP", "PBE", "PBEsol", "revPBE", "RPBE", "BEEF-vdW", "optB86b-vdW", "optB88-vdW", "PBE+D3", "rev-vdW-DF2", "revPBE+D3", "rVV10", "vdW-DF-cx", "vdW-DF2", "vdW-DF3-opt2", "MS2"], "note": "Its formation energy is from bcc Ba (space group Im-3m), hcp Dy (space group P6_3/mmc), black P (space group Cmce; measured enthalpies usually start from red P or else from white P, which lies higher) and orthorhombic S₈ (space group Fddd)."}]}}